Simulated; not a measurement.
{"formula": "La4NiGa", "space_group": "P2_1/m", "property": "magnetic ground state among collinear orders", "method": {"name": "r²SCAN", "program": "dft", "known_error": "On metals with no moment on V to Ni or in an f shell in our tests, it told rightly whether a magnet has a net moment or is an antiferromagnet in 4 of 7, gave moments to 7 of 18 that have no magnetic order, and made weak magnets' moments several times too large. Its competing phases and elements may have used any of our builds. Put on one zero, their energies agreed within 0.13 meV per atom in nine of ten, but about one magnetic run in fifty ended in another state."}, "notes": ["The moments are spins alone, and a site's is that within a sphere whose radius is about 0.4 of its atom's shortest bond.", "A label such as La1 counts that element's sites, in the structure's order.", "r²SCAN can give a metal moments that are too large, or that the real one lacks, and can choose the wrong order."], "caution": "Some of these results are doubtful; see the notes after them.", "structure": {"cell": {"a": 6.252, "b": 7.109, "c": 8.136, "beta": 95.35}, "sites": [["La", "2e", 0.1005, 0.25, 0.0698], ["La", "2e", 0.857, 0.25, 0.6105], ["La", "4f", 0.4093, 0.4986, 0.7724], ["Ni", "2e", 0.6768, 0.25, 0.9503], ["Ga", "2e", 0.2938, 0.25, 0.4436]], "relaxed_in": "r²SCAN", "starting_structure": "a calculated one from the Alexandria database"}, "values": {"magnetic_order": "antiferromagnetic", "kind_of_order_is_decided_in_this_method": true, "net_moment_μB_per_formula_unit": 0.0, "site_moments_μB": {"La1": [0.04, -0.04], "La2": [0.09, -0.09], "La3": [0.04, -0.04]}, "list_of_orders": [{"order": "the ground state's order", "energy_meV_per_magnetic_atom": -16.2}, {"order": "parallel spins", "energy_meV_per_magnetic_atom": 0}, {"order": "no moments", "energy_meV_per_magnetic_atom": 32}]}, "ground_state": {"method": "r²SCAN", "program": "dft", "energy_above_hull_meV_per_atom": 50}, "notes_on_the_results": {"notes": ["By their coarse meshes of k-points, the list's energies can be several meV off.", "Spins are opposed in all of the La2–La2 pairs at 4.43 Å and in all at 5.86 Å. The spins form alternating (010) layers, 3.6 Å apart.", "This is the lowest state found from ten collinear starts. The list's distances and energies, per magnetic atom, are from rougher runs with fewer k-points, on the structure relaxed from parallel spins. With the full k-points, and relaxed only where that promised a gain, this state lies 15.1 meV per magnetic atom below parallel spins. Relaxing this order promised next to no gain, so its structure is the one to which the parallel start relaxed. Most of the moment lies outside the spheres of the atoms that count as magnetic, so these energies aren't couplings between those atoms' spins. The atoms that count as magnetic here are 1/4 of the La."]}}